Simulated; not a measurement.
{"formula": "Pt2GeSi", "space_group": "P2_1/m", "property": "Bader charges", "method": {"name": "r²SCAN, with Bader's analysis of the density", "program": "our DFT code", "known_error": "In our tests on over 100 crystals, our DFT code's and VASP's mean charges of an element differed by 0.01 e in the median, and by about 0.3 e at most, in perchlorates, where our DFT code's match a calculation with all the electrons."}, "notes": ["Sites are numbered by element in the order of the structure's list, and are given only where an element's atoms differ by 0.05 e or more.", "A Bader charge is not an oxidation state: in a salt it's usually smaller, and in an alloy it also counts how the atoms share the space.", "Our own script averages the atoms' charges, and gives any maximum of the density on a bond between two like atoms of a non-metal or metalloid to those atoms.", "Electrons between the atoms, as in an electride, count as an atom's unless the density has a maximum there.", "The values leave out spin–orbit coupling."], "structure": {"cell": {"a": 5.687, "b": 3.652, "c": 6.077, "beta": 90.27}, "sites": [["Pt", "2e", -0.0016, 0.25, 0.1828], ["Pt", "2e", 0.4926, 0.25, 0.2914], ["Ge", "2e", 0.1843, 0.25, 0.586], ["Si", "2e", 0.6842, 0.25, 0.9186]], "relaxed_in": "r²SCAN", "starting_structure": "a calculated one from the Open Quantum Materials Database"}, "values": {"mean_charges_e": {"Pt": -0.91, "Ge": 0.56, "Si": 1.27}, "charges_of_unlike_sites_e": {"Pt1": -0.8, "Pt2": -1.02}, "mean_basin_volumes_Å3": {"Pt": 19.5, "Ge": 13.8, "Si": 10.2}}, "ground_state": {"method": "r²SCAN", "program": "our DFT code", "energy_above_hull_meV_per_atom": 9, "magnetic_order": "none"}, "run_times": {"this_property": ["Our DFT code, r²SCAN single point with Bader charges (8 atoms, 672 k-points): 15 s on 16 vCPUs (AMD EPYC)."]}}